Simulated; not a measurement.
{"series": "A free film of a compound in the phase α-PbO₂-type (Pbcn) with (100) faces, 6 layers of cations thick, at its crystal's own lattice, with 3 × (H2O taken up) on each face of the cell", "what_changes": "the compound", "about": "These values are gathered from the members' own records, and the series may have further members that aren't given here. A pair of members is compared in the methods that have both. The methods disagree on it if two put it in opposite orders, each by more than any stated margin, and it's otherwise too close to tell if one is within that margin. Signs are counted likewise. A percentage is null where the mean size is within the margin. Agreement between methods doesn't show that they're right.", "quantities": [{"quantity": "the mean surface energy of its two faces, against free H2O at 0 K, in J/m²", "methods_and_checks": ["Single points, in VASP unless another code is named, on r²SCAN+rVV10 structures that the learned potential PET-MAD searched, at 0 K with static nuclei. One-shot HSE06 is HSE06's energy and levels on r²SCAN+rVV10's orbitals, without self-consistency. r²SCAN+rVV10's adsorption energies of water, with no vibrations, against 10 heats measured on oxides' powders: 39% off on average (our mark is 25%), and 10 are too large in size; the changes between them are 59% off (mark 50%), and 26 of 33 go the right way. This missed our marks. r²SCAN+rVV10's adsorption energies of water and ammonia, with no vibrations, against 6 from thermal desorption off single faces of TiO2 and MgO: 24% off on average (our mark is 25%), and 5 are too large in size; the changes between them are 40% off (mark 50%), and 6 of 6 go the right way. This met our marks. r²SCAN+rVV10's surface energies with water, against 7 measured on powders: 62% off on average (our mark is 25%), and 0 are too large in size; the changes between them are 92% off (mark 50%), and 13 of 17 go the right way. This missed our marks. A search with twice the effort, from another seed, found a lower form, by over 0.02 J/m², in 3 of 34 films with an ending or moved ions that keep their phase. The largest gain was 0.09 J/m², or 8% of their mean surface energy. The records give the forms so found, but a film with no such start may have missed as much."], "members": [{"member": "TiO2", "note": "It was cut through a plane of cations, which left at least one face grooved or stepped, with its outer plane only partly filled. Its layers here are equal groups of cations in order of their heights as cut, and one may span two planes. It lies on another cut of the crystal than the one that breaks the fewest bonds, on which it ended higher or left its phase. Like films may lie on either cut, and a difference between them can be mainly due to that. The bare film that its change counts from lies on another cut of the crystal, so that change includes rearranging the film from one cut to the other.", "r²SCAN+rVV10": -0.639, "r²SCAN": -0.631, "PBEsol": -0.744, "LDA": -1.188, "one-shot HSE06": -0.474}, {"member": "GeO2", "note": "Some of its molecules are on no cation, and its levels depend on how those are turned, so they aren't compared.", "r²SCAN+rVV10": -0.692, "r²SCAN": -0.677, "PBEsol": -0.811, "LDA": -1.314, "one-shot HSE06": -0.492}], "agreement": {"margin": 0.02, "all methods": {"on_each_member's_sign": {"agree": 2, "disagree": 0}, "on_each_pair's_order": {"agree": 0, "disagree": 0, "too_close_to_tell": 1}}, "r²SCAN against r²SCAN+rVV10": {"on_each_member's_sign": {"agree": 2, "disagree": 0}, "on_each_pair's_order": {"agree": 1, "disagree": 0}, "mean_difference": 0.0115, "mean_absolute_difference_as_percent_of_the_mean_size": 1.7, "mean_absolute_difference_in_changes_between_members_as_percent_of_their_mean_size": 13.2}, "PBEsol against r²SCAN+rVV10": {"on_each_member's_sign": {"agree": 2, "disagree": 0}, "on_each_pair's_order": {"agree": 1, "disagree": 0}, "mean_difference": -0.112, "mean_absolute_difference_as_percent_of_the_mean_size": 16.8, "mean_absolute_difference_in_changes_between_members_as_percent_of_their_mean_size": 26.4}, "LDA against r²SCAN+rVV10": {"on_each_member's_sign": {"agree": 2, "disagree": 0}, "on_each_pair's_order": {"agree": 1, "disagree": 0}, "mean_difference": -0.586, "mean_absolute_difference_as_percent_of_the_mean_size": 88.0, "mean_absolute_difference_in_changes_between_members_as_percent_of_their_mean_size": 137.7}, "one-shot HSE06 against r²SCAN+rVV10": {"on_each_member's_sign": {"agree": 2, "disagree": 0}, "on_each_pair's_order": {"agree": 0, "disagree": 0, "too_close_to_tell": 1}, "mean_difference": 0.182, "mean_absolute_difference_as_percent_of_the_mean_size": 27.4, "mean_absolute_difference_in_changes_between_members_as_percent_of_their_mean_size": 66.0}}}, {"quantity": "the film's energy over the compound's usual crystal, against free H2O at 0 K, in meV per cation", "methods_and_checks": ["Single points, in VASP unless another code is named, on r²SCAN+rVV10 structures that the learned potential PET-MAD searched, at 0 K with static nuclei. One-shot HSE06 is HSE06's energy and levels on r²SCAN+rVV10's orbitals, without self-consistency. r²SCAN+rVV10's adsorption energies of water, with no vibrations, against 10 heats measured on oxides' powders: 39% off on average (our mark is 25%), and 10 are too large in size; the changes between them are 59% off (mark 50%), and 26 of 33 go the right way. This missed our marks. r²SCAN+rVV10's adsorption energies of water and ammonia, with no vibrations, against 6 from thermal desorption off single faces of TiO2 and MgO: 24% off on average (our mark is 25%), and 5 are too large in size; the changes between them are 40% off (mark 50%), and 6 of 6 go the right way. This met our marks. r²SCAN+rVV10's surface energies with water, against 7 measured on powders: 62% off on average (our mark is 25%), and 0 are too large in size; the changes between them are 92% off (mark 50%), and 13 of 17 go the right way. This missed our marks. A search with twice the effort, from another seed, found a lower form, by over 0.02 J/m², in 3 of 34 films with an ending or moved ions that keep their phase. The largest gain was 0.09 J/m², or 8% of their mean surface energy. The records give the forms so found, but a film with no such start may have missed as much."], "members": [{"member": "TiO2", "note": "It was cut through a plane of cations, which left at least one face grooved or stepped, with its outer plane only partly filled. Its layers here are equal groups of cations in order of their heights as cut, and one may span two planes. It lies on another cut of the crystal than the one that breaks the fewest bonds, on which it ended higher or left its phase. Like films may lie on either cut, and a difference between them can be mainly due to that. The bare film that its change counts from lies on another cut of the crystal, so that change includes rearranging the film from one cut to the other.", "r²SCAN+rVV10": -205.0, "r²SCAN": -195.6, "PBEsol": -230.7, "LDA": -360.2, "one-shot HSE06": -141.0}, {"member": "GeO2", "note": "Some of its molecules are on no cation, and its levels depend on how those are turned, so they aren't compared.", "r²SCAN+rVV10": -83.2, "r²SCAN": -70.3, "PBEsol": -116.3, "LDA": -256.1, "one-shot HSE06": -14.9}], "agreement": {"margin": 3.0, "all methods": {"on_each_member's_sign": {"agree": 2, "disagree": 0}, "on_each_pair's_order": {"agree": 1, "disagree": 0}}, "r²SCAN against r²SCAN+rVV10": {"on_each_member's_sign": {"agree": 2, "disagree": 0}, "on_each_pair's_order": {"agree": 1, "disagree": 0}, "mean_difference": 11.2, "mean_absolute_difference_as_percent_of_the_mean_size": 7.7, "mean_absolute_difference_in_changes_between_members_as_percent_of_their_mean_size": 2.9}, "PBEsol against r²SCAN+rVV10": {"on_each_member's_sign": {"agree": 2, "disagree": 0}, "on_each_pair's_order": {"agree": 1, "disagree": 0}, "mean_difference": -29.4, "mean_absolute_difference_as_percent_of_the_mean_size": 20.4, "mean_absolute_difference_in_changes_between_members_as_percent_of_their_mean_size": 6.1}, "LDA against r²SCAN+rVV10": {"on_each_member's_sign": {"agree": 2, "disagree": 0}, "on_each_pair's_order": {"agree": 1, "disagree": 0}, "mean_difference": -164.0, "mean_absolute_difference_as_percent_of_the_mean_size": 113.8, "mean_absolute_difference_in_changes_between_members_as_percent_of_their_mean_size": 14.5}, "one-shot HSE06 against r²SCAN+rVV10": {"on_each_member's_sign": {"agree": 2, "disagree": 0}, "on_each_pair's_order": {"agree": 1, "disagree": 0}, "mean_difference": 66.2, "mean_absolute_difference_as_percent_of_the_mean_size": 45.9, "mean_absolute_difference_in_changes_between_members_as_percent_of_their_mean_size": 3.5}}}, {"quantity": "the energy of the change from the bare film, against free H2O at 0 K, in eV for each (H2O taken up)", "methods_and_checks": ["Single points, in VASP unless another code is named, on r²SCAN+rVV10 structures that the learned potential PET-MAD searched, at 0 K with static nuclei. One-shot HSE06 is HSE06's energy and levels on r²SCAN+rVV10's orbitals, without self-consistency. r²SCAN+rVV10's adsorption energies of water, with no vibrations, against 10 heats measured on oxides' powders: 39% off on average (our mark is 25%), and 10 are too large in size; the changes between them are 59% off (mark 50%), and 26 of 33 go the right way. This missed our marks. r²SCAN+rVV10's adsorption energies of water and ammonia, with no vibrations, against 6 from thermal desorption off single faces of TiO2 and MgO: 24% off on average (our mark is 25%), and 5 are too large in size; the changes between them are 40% off (mark 50%), and 6 of 6 go the right way. This met our marks. r²SCAN+rVV10's surface energies with water, against 7 measured on powders: 62% off on average (our mark is 25%), and 0 are too large in size; the changes between them are 92% off (mark 50%), and 13 of 17 go the right way. This missed our marks. A search with twice the effort, from another seed, found a lower form, by over 0.02 J/m², in 3 of 34 films with an ending or moved ions that keep their phase. The largest gain was 0.09 J/m², or 8% of their mean surface energy. The records give the forms so found, but a film with no such start may have missed as much."], "members": [{"member": "TiO2", "note": "It was cut through a plane of cations, which left at least one face grooved or stepped, with its outer plane only partly filled. Its layers here are equal groups of cations in order of their heights as cut, and one may span two planes. It lies on another cut of the crystal than the one that breaks the fewest bonds, on which it ended higher or left its phase. Like films may lie on either cut, and a difference between them can be mainly due to that. The bare film that its change counts from lies on another cut of the crystal, so that change includes rearranging the film from one cut to the other.", "r²SCAN+rVV10": -1.321, "r²SCAN": -1.178, "PBEsol": -1.141, "LDA": -1.508, "one-shot HSE06": -0.981}, {"member": "GeO2", "note": "Some of its molecules are on no cation, and its levels depend on how those are turned, so they aren't compared.", "r²SCAN+rVV10": -1.477, "r²SCAN": -1.317, "PBEsol": -1.292, "LDA": -1.708, "one-shot HSE06": -1.128}], "agreement": {"margin": 0.03, "all methods": {"on_each_member's_sign": {"agree": 2, "disagree": 0}, "on_each_pair's_order": {"agree": 1, "disagree": 0}}, "r²SCAN against r²SCAN+rVV10": {"on_each_member's_sign": {"agree": 2, "disagree": 0}, "on_each_pair's_order": {"agree": 1, "disagree": 0}, "mean_difference": 0.152, "mean_absolute_difference_as_percent_of_the_mean_size": 10.8, "mean_absolute_difference_in_changes_between_members_as_percent_of_their_mean_size": 10.9}, "PBEsol against r²SCAN+rVV10": {"on_each_member's_sign": {"agree": 2, "disagree": 0}, "on_each_pair's_order": {"agree": 1, "disagree": 0}, "mean_difference": 0.182, "mean_absolute_difference_as_percent_of_the_mean_size": 13.0, "mean_absolute_difference_in_changes_between_members_as_percent_of_their_mean_size": 3.2}, "LDA against r²SCAN+rVV10": {"on_each_member's_sign": {"agree": 2, "disagree": 0}, "on_each_pair's_order": {"agree": 1, "disagree": 0}, "mean_difference": -0.209, "mean_absolute_difference_as_percent_of_the_mean_size": 14.9, "mean_absolute_difference_in_changes_between_members_as_percent_of_their_mean_size": 28.2}, "one-shot HSE06 against r²SCAN+rVV10": {"on_each_member's_sign": {"agree": 2, "disagree": 0}, "on_each_pair's_order": {"agree": 1, "disagree": 0}, "mean_difference": 0.345, "mean_absolute_difference_as_percent_of_the_mean_size": 24.6, "mean_absolute_difference_in_changes_between_members_as_percent_of_their_mean_size": 5.8}}}, {"quantity": "the mean surface stress, in N/m", "methods_and_checks": ["Single points, in VASP unless another code is named, on r²SCAN+rVV10 structures that the learned potential PET-MAD searched, at 0 K with static nuclei. One-shot HSE06 is HSE06's energy and levels on r²SCAN+rVV10's orbitals, without self-consistency. It hasn't been checked against measurements. A search with twice the effort, from another seed, found a lower form, by over 0.02 J/m², in 3 of 34 films with an ending or moved ions that keep their phase. The largest gain was 0.09 J/m², or 8% of their mean surface energy. The records give the forms so found, but a film with no such start may have missed as much."], "members": [{"member": "TiO2", "note": "It was cut through a plane of cations, which left at least one face grooved or stepped, with its outer plane only partly filled. Its layers here are equal groups of cations in order of their heights as cut, and one may span two planes. It lies on another cut of the crystal than the one that breaks the fewest bonds, on which it ended higher or left its phase. Like films may lie on either cut, and a difference between them can be mainly due to that. The bare film that its change counts from lies on another cut of the crystal, so that change includes rearranging the film from one cut to the other.", "r²SCAN+rVV10": -0.43}, {"member": "GeO2", "note": "Some of its molecules are on no cation, and its levels depend on how those are turned, so they aren't compared.", "r²SCAN+rVV10": -3.18}]}]}